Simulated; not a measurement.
{"formula": "V7Ge", "space_group": "Pm-3", "property": "plasma frequency and Fermi velocity", "method": {"name": "r²SCAN", "program": "The DFT code and BoltzTraP2 26.3.1", "known_error": "In our tests on 28 metals, its plasma frequencies missed the measured ones by 13% in the median and were mostly too high, most of all in the magnets Fe and FeSn, at 1.7 and 2.6 times the measured."}, "notes": ["BoltzTraP2 interpolated the bands from 292 irreducible k-points. The sums over the Fermi surface are at 300 K, without spin–orbit coupling. The plasma frequency is Drude's, unscreened. All electrons are taken to have one mean free path λ, which isn't calculated. Correlations that make electrons heavier are left out."], "values": {"plasma_frequency_eV": 2.71, "rms_fermi_velocity_1e5_m_per_s": 1.99, "resistivity_times_mean_free_path_1e-16_ohm_m2": 14.1}, "structure": {"cell": {"a": 4.74}, "sites": [["V", "1a", 0, 0, 0], ["V", "6f", 0.2441, 0, 0.5], ["Ge", "1b", 0.5, 0.5, 0.5]], "relaxed_in": "r²SCAN", "starting_structure": "a calculated one, made by putting other elements into a structure from the Materials Project or the Crystallography Open Database and relaxing it with the learned potential PET-OMat"}, "ground_state": {"method": "r²SCAN", "program": "dft", "energy_above_hull_meV_per_atom": 0, "magnetic_order": "none"}, "run_times": {"this_property": ["r²SCAN single point with band energies, 2 runs (8 atoms, 432 k-points): 10 s (bands at 121 k-points) and 12 s (bands at 48 k-points) on 4 vCPUs (AMD EPYC).", "r²SCAN single point with band energies, 3 runs (8 atoms, 432 k-points): from 7 s (bands at 320 k-points) to 12 s (bands at 292 k-points) on 16 vCPUs (AMD EPYC), summing to 28 s.", "BoltzTraP2, band interpolation and Boltzmann transport, 3 runs (8 atoms, 9 bands): from 6 s (48 irreducible k-points) to 7 s (292 irreducible k-points) on 4 vCPUs (AMD EPYC), summing to 20 s.", "Together these used 10 vCPU-minutes."]}}